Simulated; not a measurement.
{"formula": "Mn3CuN", "space_group": "Pm-3m", "property": "dilute substitutional solute", "of": {"solute": "Al"}, "method": {"name": "r²SCAN supercell, relaxed in a fixed cell and corrected for its strain", "program": "dft", "known_error": "In pure non-magnetic metals, plain r²SCAN missed 22 measured heats of solution by 0.13 eV on average and up to 0.5, 32 changes of volume by 0.6 Å³ and up to 3.8, with transition metals' the worst, and 18 bindings with a vacancy by 0.07 eV and up to 0.2, and all three heats at saturation were 0.3 to 0.7 eV too high; no compound was checked; no magnet was checked in this functional."}, "notes": ["One atom of Al took the place of one of Cu or Mn or N in a ferromagnetic supercell of 60 atoms that repeats every 9.6 Å, and the atoms were relaxed in the fixed cell. Each of three unlike sites was calculated.", "The remaining notes are on the crystal's structure and ground state.", "r²SCAN can give a metal moments that are too large, or that the real one lacks, and can choose the wrong order.", "r²SCAN's large moments on Mn made several metals' volumes over 5% too large in our tests."], "caution": "Some of these results are doubtful; see the notes after them.", "values": {"replaces": "Cu", "heat_of_solution_from_its_element_eV": -0.42, "chemical_potential_of_the_replaced_atom_for_that_heat_from_its_element_eV": 0.0, "heat_of_solution_at_saturation_eV": 1.64, "change_of_volume_Å3_per_solute_atom": 1.8, "solute_moment_μB": -0.3}, "structure": {"cell": {"a": 3.936}, "sites": [["Mn", "3c", 0, 0.5, 0.5], ["Cu", "1a", 0, 0, 0], ["N", "1b", 0.5, 0.5, 0.5]], "relaxed_in": "r²SCAN", "starting_structure": "a calculated one from the Materials Project"}, "ground_state": {"method": "r²SCAN", "program": "dft", "energy_above_hull_meV_per_atom": 24, "magnetic_order": "ferromagnetic", "kind_of_order_is_decided_in_this_method": false}, "notes_on_the_results": {"notes": ["Its heat of solution on Cu is −0.42 eV, counted from fcc Al (space group Fm-3m), so dissolving it gives off heat. By these energies the host lies above a mixture of other phases, and so can't grow in equilibrium. The conditions that those would set stand in for its growth, with a chemical potential, counted from the element at 0 K, of 0.00 eV for Cu. The heat would be −0.16 eV on Mn and 3.75 eV on N. At saturation the heat on Cu is 1.64 eV, with chemical potentials, counted from the elements at 0 K, of −2.07 eV for Al and 0.00 eV for Cu, in equilibrium with solid Mn₂Cu from our own calculations, solid MnCu₄ (structure by analogy), solid Mn₃N₂ from the Materials Project and solid AlN from the Materials Project. That heat depends on how stable solid Mn₂Cu and solid MnCu₄ really are, for which only a predicted structure was used. The higher the heat at saturation, the less dissolves. The host lies 24 meV per atom above its competing phases of other formulas, and is taken as level with them for the chemical potentials, which is a convention: setting them by the host and some of those phases could move a heat by many times that much.", "With the Al on Cu, relaxing moves the nearest atoms: 12 Mn by 0.02 Å outwards. The Al stays on the site, and as nearest neighbours has 12 Mn at 2.80 Å. By the cell's stress and the host's bulk modulus, each atom of Al would swell the crystal by 1.8 Å³, or 15% of a mean atom's volume. The Al has a moment of 0.28 μB, against the host's. It changes the crystal's net moment by −0.51 μB.", "On Mn the Al would change the volume by −1.7 Å³, has next to no moment, and has 2 N at 1.94 Å. On N it would change the volume by +11.4 Å³, ends 2.28 Å off the site, has a moment of 0.10 μB against the host's, and has 2 Cu at 2.30 to 2.35 Å and 5 Mn at 2.33 to 2.72 Å.", "No site between the atoms was calculated. Each cell was relaxed again after the Al had been pushed 0.3 Å off its place, so that no symmetry could hold it. That lowered the cell's energy by 3.30 eV for the lone Al on N, and the results above are for that form. A lower form may still have been missed. Zero-point motion and the entropy of vibrations are left out.", "The remaining notes are on the crystal's structure and ground state.", "Learned potentials relaxed some other structures of this formula and put them higher, and DFT didn't calculate them, so one may still be lower.", "The magnetic order is undecided, since the lowest states are too close to rank with confidence."]}, "run_times": {"this_property": ["Choice of a supercell: 3 s on 16 vCPUs (AMD EPYC).", "r²SCAN single point, 3 runs (5 atoms, 2,592 k-points, spin-polarised): 62 to 68 s each on 4 vCPUs (AMD EPYC), summing to 3.3 min.", "r²SCAN single point, 4 runs (60 atoms, 6×6×6 k-mesh, spin-polarised): 4.1 to 12 min each on 16 vCPUs (AMD EPYC), summing to 31 min.", "r²SCAN relaxation in a fixed cell, 10 runs (60 atoms, 3×3×3 k-mesh, spin-polarised): from 58 s (4 steps) to 9.0 min (18 steps) on 16 vCPUs (AMD EPYC), summing to 28 min.", "Together these used 16 vCPU-hours.", "Its runs, timed or not, include those on the perfect crystal, but not any shared ones behind its elements' energies and its competing phases."]}}